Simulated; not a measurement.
{"formula": "Nb12MnAl3", "space_group": "Pmmm", "property": "magnetic ground state among collinear orders", "method": {"name": "r²SCAN", "program": "dft", "known_error": "On metals of V to Ni other than oxides and halides in our tests, it told rightly whether a magnet has a net moment or is an antiferromagnet in 82 of 96, made strong magnets' net moments 14% too large on average, and gave moments to 13 of 22 that have no magnetic order. Its competing phases and elements may have used any of our builds. Put on one zero, their energies agreed within 0.13 meV per atom in nine of ten, but about one magnetic run in fifty ended in another state."}, "notes": ["The moments are spins alone, and a site's is that within a sphere whose radius is about 0.4 of its atom's shortest bond.", "A label such as Nb1 counts that element's sites, in the structure's order.", "The polarisation is averaged over about 0.1 eV.", "Moments that are too large can reverse the polarisation's sign, as they do in iron.", "In our tests r²SCAN made most magnetic metals' net moments too large, a few by over half. A weak moment can be several times too large, and even a large one may not be real."], "caution": "Some of these results are doubtful; see the notes after them.", "structure": {"cell": {"a": 5.166, "b": 5.173, "c": 10.369}, "sites": [["Nb", "2i", 0.2531, 0, 0], ["Nb", "2j", 0.2492, 0, 0.5], ["Nb", "2r", 0, 0.5, 0.1208], ["Nb", "2r", 0, 0.5, 0.3719], ["Nb", "4v", 0.5, 0.2542, 0.2482], ["Mn", "1f", 0.5, 0.5, 0], ["Al", "1h", 0.5, 0.5, 0.5], ["Al", "2q", 0, 0, 0.2512]], "relaxed_in": "r²SCAN", "starting_structure": "a calculated one from the Alexandria database"}, "values": {"magnetic_order": "ferrimagnetic", "kind_of_order_is_decided_in_this_method": true, "net_moment_μB_per_formula_unit": 0.32, "magnetisation_T": 0.014, "site_moments_μB": {"Nb1": 0.26, "Nb2": 0.04, "Nb3": 0.21, "Nb4": 0.11, "Nb5": 0.16, "Mn": -3.11}, "spin_polarisation_at_fermi_level_percent": 21, "list_of_orders": [{"order": "parallel spins on Mn", "energy_meV_per_magnetic_atom": 0}, {"order": "spins opposed in none of the Mn–Mn pairs at 5.17 Å and half at 10.37 Å", "energy_meV_per_magnetic_atom": 17.7}, {"order": "spins opposed in none of the Mn–Mn pairs at 5.17 Å and all at 10.37 Å", "energy_meV_per_magnetic_atom": 28}, {"order": "spins opposed in half of the Mn–Mn pairs at 5.17 Å and all at 10.37 Å", "energy_meV_per_magnetic_atom": 88}, {"order": "spins opposed in all of the Mn–Mn pairs at 5.17 Å and none at 10.37 Å", "energy_meV_per_magnetic_atom": 111}]}, "ground_state": {"method": "r²SCAN", "program": "dft", "energy_above_hull_meV_per_atom": 15}, "notes_on_the_results": {"notes": ["By their coarse meshes of k-points, the list's energies can be several meV off.", "The sites' moments are largely cancelled by an opposed spin that is spread over the other atoms and between them.", "This is the lowest state found from nine collinear starts. The list's distances and energies, per Mn, are from rougher runs with fewer k-points, on the structure relaxed from parallel spins. With the full k-points, and relaxed only where that promised a gain, the best other state of short period whose large spins aren't parallel (spins opposed in none of the pairs at 5.17 Å and all at 10.37 Å) lies 30 meV per Mn higher. An order that turns over less often, as with two layers up and two down, or unevenly, as with one spin in four, lies closer to parallel spins, at +14.8 meV per Mn with the full k-points, but isn't counted as the best other state. The list leaves out further states, from +89 up."]}}